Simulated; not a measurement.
{"formula": "(NH4)4(HTeOF3)(HTeSO5F3)(SO4)", "space_group": "P1", "property": "band gap", "method": {"name": "HSE06, without phonons or spin–orbit coupling, but for the values that name the coupling", "program": "dft", "known_error": "In our tests on crystals of molecules or rare-gas atoms, HSE06's gap was 2 to 4.6 eV narrower than our G₀W₀'s and 3.8 narrower than one measured band gap, though 0.3 above one edge of absorption."}, "notes": ["HSE06's band edges were sought on its k-mesh, at points where the ground state's bands lie at or near their edges, and where its own levels pointed to a narrower gap. So a place that symmetry doesn't fix is usually taken from those bands, and is only rough.", "The change that spin–orbit coupling makes to the gap is from HSE06 made self-consistent with it.", "Coordinates of k are in the reciprocal axes of the conventional cell."], "structure": {"cell": {"a": 6.918, "b": 7.445, "c": 8.442, "alpha": 78.51, "beta": 89.6, "gamma": 73.55}, "sites": [["N", "1a", 0, 0, 0], ["N", "1a", 0.0538, 0.9603, 0.4811], ["N", "1a", 0.5386, 0.5809, 0.5087], ["N", "1a", 0.6059, 0.5425, 0.0115], ["H", "1a", 0.0036, 0.0617, 0.5496], ["H", "1a", 0.1119, 0.8913, 0.0681], ["H", "1a", 0.078, 0.8241, 0.5486], ["H", "1a", 0.0526, 0.1148, 0.9521], ["H", "1a", 0.1369, 0.4602, 0.9724], ["H", "1a", 0.186, 0.9752, 0.4317], ["H", "1a", 0.4032, 0.574, 0.5564], ["H", "1a", 0.49, 0.6498, 0.9467], ["H", "1a", 0.5189, 0.7105, 0.4314], ["H", "1a", 0.5527, 0.431, 0.0685], ["H", "1a", 0.5905, 0.4674, 0.4527], ["H", "1a", 0.6421, 0.5673, 0.6011], ["H", "1a", 0.6707, 0.5934, 0.0952], ["H", "1a", 0.7112, 0.4995, 0.9295], ["H", "1a", 0.7852, 0.7782, 0.7432], ["H", "1a", 0.9441, -0.0481, 0.9095], ["H", "1a", 0.8855, 0.0399, 0.0762], ["H", "1a", 0.9456, 0.9833, 0.3897], ["Te", "1a", 0.1227, 0.466, 0.2585], ["Te", "1a", 0.4934, 0.0675, 0.7419], ["S", "1a", 0.033, 0.4314, 0.6906], ["S", "1a", 0.5543, 0.1201, 0.3209], ["O", "1a", -0.0082, 0.3098, 0.5862], ["O", "1a", 0.1476, 0.5583, 0.6062], ["O", "1a", 0.1508, 0.309, 0.8412], ["O", "1a", 0.1184, 0.5645, 0.0329], ["O", "1a", 0.427, 0.2765, 0.1879], ["O", "1a", 0.4381, 0.9871, 0.3868], ["O", "1a", 0.5992, 0.2126, 0.4515], ["O", "1a", 0.7394, 0.0252, 0.2515], ["O", "1a", 0.7663, 0.9143, 0.7502], ["O", "1a", 0.8388, 0.5513, 0.7401], ["F", "1a", -0.0028, 0.2805, 0.1959], ["F", "1a", 0.2142, 0.7033, 0.2568], ["F", "1a", 0.4136, 0.824, 0.7423], ["F", "1a", 0.4759, 0.9821, 0.9672], ["F", "1a", 0.6161, 0.2487, 0.8084], ["F", "1a", 0.8458, 0.6253, 0.2564]], "relaxed_in": "r²SCAN+rVV10", "starting_structure": "a calculated one from the Materials Project"}, "values": {"band_gap_eV": 6.14, "gap_type": "direct", "valence_top_at": "near k = (−0.21, 0.27, 0.47)", "conduction_bottom_at": "near k = (−0.21, 0.27, 0.47)", "least_direct_gap_eV": 6.14, "band_gap_with_spin_orbit_eV": 6.03, "least_direct_gap_with_spin_orbit_eV": 6.03}, "ground_state": {"method": "r²SCAN+rVV10", "program": "dft", "energy_above_hull_meV_per_atom": 0, "band_gap_eV": 5.07, "band_gap_with_spin_orbit_eV": 4.96, "magnetic_order": "none"}, "notes_on_the_results": {"notes": ["The conduction bands are as low at the zone-boundary point k = (0, 0.5, 0.5), to within 0.01 eV."]}, "run_times": {"this_property": ["HSE06 single point with band energies, 2 runs (42 atoms): 45 s (12 k-points, bands at 5 k-points) and 46 s (18 k-points, bands at 8 k-points) on 16 vCPUs (AMD EPYC).", "HSE06+SOC single point with band energies (42 atoms, 12 k-points, bands at 5 k-points): 2.8 min on 32 vCPUs (AMD EPYC).", "Together these used 1.9 vCPU-hours."]}}